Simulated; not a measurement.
{"formula": "Cs2RbBi2Br9", "space_group": "P321", "property": "effective masses", "method": {"name": "r²SCAN+rVV10 without spin–orbit coupling or phonons, as the bare bands' conductivity masses, averaged over each edge's carriers at 300 K", "program": "The DFT code and BoltzTraP2 26.3.1", "known_error": "Without spin–orbit coupling, masses in compounds of Tl, Pb, Bi, Po or At can be far off, and in our tests on two lead chalcogenides were about four times the measured ones or more."}, "notes": ["A carrier's mass is the harmonic mean over directions.", "The distance to the next band is the least at one k-point, among the states within 0.1 eV of the edge.", "Spin–orbit coupling on its heavy atoms can change the masses markedly.", "Coordinates of k are in the reciprocal axes of the conventional cell.", "The remaining notes are on the crystal's structure and ground state.", "Without spin–orbit coupling, the gap in r²SCAN+rVV10 of a compound of Pb, Bi or Po can be far wider than the real one, as it is in PbTe and Bi₂Te₃.", "With spin–orbit coupling a gap in r²SCAN+rVV10 is usually too narrow, so it needn't be nearer the real one than the gap without."], "caution": "Some of these results are doubtful; see the notes after them.", "values": {"electron_mass_mₑ": 0.47, "electron_masses_by_direction_mₑ": {"in the ab plane": 0.39, "along c": 0.83}, "electron_density_of_states_mass_mₑ": 0.49, "effective_density_of_conduction_states_at_300_K_per_cm3": 8.5e+18, "conduction_bottom_at": "Γ", "distance_to_the_next_conduction_band_eV": 0.39, "hole_mass_mₑ": 1.4, "hole_masses_by_direction_mₑ": {"in the ab plane": 2.5, "along c": 0.75}, "hole_density_of_states_mass_mₑ": 3.6, "effective_density_of_valence_states_at_300_K_per_cm3": 1.7e+20, "valence_top_at": "near k = (0.11, 0.11, 0)", "distance_to_the_next_valence_band_eV": 0.45}, "structure": {"cell": {"a": 7.875, "c": 9.788}, "sites": [["Cs", "2d", "1/3", "2/3", 0.3369], ["Rb", "1a", 0, 0, 0], ["Bi", "2d", "1/3", "2/3", 0.8087], ["Br", "3e", 0.4526, 0, 0], ["Br", "6g", 0.1495, 0.8225, 0.6612]], "relaxed_in": "r²SCAN+rVV10", "starting_structure": "a calculated one, made by putting other elements into a structure from the Materials Project or the Crystallography Open Database and relaxing it with the learned potential PET-OMat"}, "ground_state": {"method": "r²SCAN+rVV10", "program": "dft", "energy_above_hull_meV_per_atom": 10, "magnetic_order": "none"}, "notes_on_the_results": {"notes": ["With spin–orbit coupling the conduction bottom is at a point near k = (0.02, 0, 0.5), so the electrons' masses may differ from these."]}, "run_times": {"this_property": ["r²SCAN+rVV10 single point with band energies, 5 runs (14 atoms, 18 k-points): from 9 s (bands at 20 k-points) to 80 s (bands at 320 k-points) on 16 vCPUs (Intel Xeon), summing to 3.1 min.", "BoltzTraP2, band interpolation and Boltzmann transport (14 atoms, 5 bands, 260 irreducible k-points): 3 s on 4 vCPUs (AMD EPYC).", "Together these used 50 vCPU-minutes."]}}